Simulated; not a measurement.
{"material": "amorphous Co₃₈Ni₃₂B₃₀", "nominal_atomic_percent": {"B": 30.0, "Co": 38.0, "Ni": 32.0}, "how_its_cells_were_made": "The learned potential PET-OMat-S 1.0 cooled 4 melts of about 100 atoms (starting temperature 2400 to 2800 K) at 67 to 78 K/ps, with its pressure corrected to DFT's, to 45% of their starting temperature, and then to 300 K in a few ps. VASP, in r²SCAN at one k-point, with collinear spin from a ferromagnetic start, then relaxed each glass's atoms and volume at 0 K. So fast a quench leaves more disorder than a real glass has, and the composition may really crystallise or unmix.", "cell": "Number 4 of 4. One cell's values scatter about the glass's.", "atoms_in_the_cell": {"B": 30, "Co": 38, "Ni": 32}, "structure": {"method": "A learned potential's quench, relaxed in r²SCAN by VASP.", "cubic_cell_side_angstrom": 9.71, "positions_angstrom": {"B": [[5.63, 7.1, 3.32], [6.77, 2.34, 2.57], [7.43, 0.7, 2.74], [9.64, 7.46, 4.07], [2.53, 8.98, 4.64], [4.55, 6.74, 1.87], [8.47, 0.12, 9.54], [4.7, 4.31, 5.3], [1.34, 6.88, 0.24], [3.38, 1.45, 6.38], [6.84, 7.19, 0.22], [1.58, 2.71, 3.3], [0.94, 9.01, 3.63], [8.3, 5.18, 2.57], [6.58, 7.63, 4.82], [0.92, 0.34, 7.12], [2.47, 9.04, 9.43], [6.9, 2.7, 9.32], [2.66, 6.51, 2.12], [9.41, 8.26, 2.31], [7.09, 5.55, 6.71], [9.43, 7.27, 7.38], [6.03, 3.39, 7.97], [8.6, 2.79, 5.51], [2.5, 7.45, 5.9], [5.33, 7.24, 8.98], [0.98, 4.37, 7.19], [4.25, 5.74, 8.92], [3.27, 2.5, 0.35], [9.54, 4.07, 0.27]], "Co": [[5.2, 1.49, 8.91], [9.53, 5.47, 4.21], [1.92, 7.14, 3.98], [8.23, 5.83, 0.68], [0.91, 3.6, 5.1], [6.03, 7.44, 6.84], [2.89, 9.26, 6.67], [6.99, 1.14, 0.83], [3.25, 2.96, 4.64], [0.21, 2.45, 7.22], [3.34, 7.2, 0.28], [5.32, 8.53, 1.09], [3.4, 0.57, 0.99], [5.23, 0.2, 6.79], [0.69, 8.54, 5.69], [7.8, 7.0, 3.22], [8.32, 7.02, 5.7], [8.87, 4.67, 6.34], [2.59, 3.27, 6.84], [7.98, 4.15, 8.47], [7.82, 3.72, 3.81], [6.06, 5.2, 9.48], [3.79, 8.45, 2.85], [4.19, 0.57, 4.7], [4.14, 5.67, 3.57], [7.54, 8.62, 1.54], [6.23, 5.66, 4.84], [0.93, 6.18, 6.2], [1.65, 1.23, 5.43], [4.41, 7.75, 5.1], [6.87, 1.54, 4.55], [6.11, 9.03, 3.57], [9.33, 0.47, 1.68], [5.4, 3.44, 3.65], [7.73, 6.66, 8.18], [4.01, 4.95, 1.16], [4.08, 3.65, 8.71], [9.29, 7.9, 0.1]], "Ni": [[2.2, 0.74, 3.13], [4.91, 2.58, 6.48], [7.16, 9.24, 5.89], [5.15, 5.08, 7.08], [0.2, 5.67, 8.61], [1.38, 2.05, 1.26], [8.85, 9.11, 7.62], [1.7, 5.06, 0.81], [5.08, 1.15, 2.55], [1.46, 3.3, 9.0], [7.72, 3.58, 1.27], [3.35, 2.88, 2.3], [0.35, 6.46, 2.13], [8.97, 2.16, 9.48], [3.06, 5.41, 5.62], [2.8, 1.35, 8.36], [6.83, 3.64, 6.01], [2.06, 4.75, 3.25], [3.82, 7.13, 7.41], [9.0, 0.89, 5.81], [7.28, 1.68, 7.5], [6.22, 5.4, 2.23], [5.4, 3.06, 1.08], [2.48, 5.4, 8.13], [9.48, 1.85, 3.7], [6.75, 8.99, 8.79], [0.79, 0.35, 9.13], [1.51, 7.84, 8.11], [4.29, 9.03, 8.71], [1.62, 8.51, 1.58], [0.13, 3.86, 2.29], [8.59, 9.24, 3.91]]}}, "density": {"method": "The volume that VASP's r²SCAN gave after the learned potential's quench.", "known_error": "Against 31 measured amorphous metals it was 3% high on average, and its root-mean-square error in a change was 9%.", "g_per_cm3": 8.06}}